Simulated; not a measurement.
{"formula": "Y2ScRh5Si2", "space_group": "P4/mbm", "property": "relaxed structure and formation energy", "method": {"name": "r²SCAN", "program": "dft", "known_error": "On alloys and other crystals with few anions or none in our tests, it missed measured formation enthalpies by 0.05 eV per atom and volumes by 1.5% on average. Its competing phases and elements may have used any of our builds. Put on one zero, their energies agreed within 0.13 meV per atom in nine of ten, but about one magnetic run in fifty ended in another state."}, "notes": ["A learned potential took the relaxation's first steps, and DFT finished it. No distortion of lower symmetry was looked for, except any that an order of spins or orbitals brings, so the crystal may be unstable against one.", "The hull is built from a list of measured and predicted phases of these elements, in the same method. Most of those were relaxed by a learned potential and then loosely by DFT, which in a few left the potential's cell as it was.", "In our tests the cohesive energies of 22 transition metals missed by 0.4 eV per atom on average, and a compound carries its elements' errors in proportion.", "The states at the Fermi level are averaged over about 0.1 eV.", "A label such as Rh1 counts that element's sites, in the structure's order.", "The formation energy is relative to hcp Y (ferromagnetic in r²SCAN, unlike the real metal; the moments lower that metal by about 40 meV per Y atom), hcp Sc (ferromagnetic in r²SCAN, unlike the real metal; the moments lower that metal by about 40 meV per Sc atom), fcc Rh and diamond Si.", "Our list of phases has no other structure of this formula, so none was compared."], "values": {"formation_energy_eV_per_atom": -1.058, "energy_above_hull_meV_per_atom": 35, "cohesive_energy_eV_per_atom": 5.94, "band_gap_eV": 0.0, "states_at_fermi_level_per_eV_per_atom": 0.28, "unenhanced_sommerfeld_coefficient_mJ_per_K2_per_mol_of_atoms": 0.65, "density_g_per_cm3": 7.87, "volume_Å3_per_atom": 16.73, "magnetic_order": "none", "dimensions_of_bonding": 3, "is_polar": false, "nearest_neighbours_Å": {"Rh–Si": 2.39, "Y–Si": 2.82, "Sc–Rh": 2.84}, "neighbours": {"Y": "3 Si (1 at 2.82 and 2 at 2.97 Å), 10 Rh (2 at 2.98, 4 at 3.08 and 4 at 3.14 Å), 2 Y at 3.45 Å and 2 Sc at 3.64 Å", "Sc": "8 Rh at 2.84 Å, 2 Sc at 3.45 Å and 4 Y at 3.64 Å", "Rh1": "4 Si at 2.43 Å, 4 Rh at 2.86 Å and 4 Y at 2.98 Å", "Rh2": "2 Si at 2.39 Å (93° apart), 2 Sc at 2.84 Å, 2 Rh at 2.86 and 2.96 Å and 4 Y (2 at 3.08 and 2 at 3.14 Å)", "Si": "6 Rh (4 at 2.39 and 2 at 2.43 Å) and 3 Y (1 at 2.82 and 2 at 2.97 Å)"}, "shortest_distances_of_other_pairs_Å": {"Si–Si": 3.42, "Sc–Si": 3.9}, "lowest_mixture_of_other_formulas": [{"formula": "YRh2Si", "space_group": "Cmcm", "share_of_atoms": 0.8, "formation_energy_eV_per_atom": -1.097, "structure_is_by_analogy": true}, {"formula": "ScRh", "space_group": "Pm-3m", "share_of_atoms": 0.2, "formation_energy_eV_per_atom": -1.075, "structure_is_from": "the Materials Project"}], "energy_above_that_mixture_meV_per_atom": 35}, "structure": {"cell": {"a": 9.845, "c": 3.453}, "sites": [["Y", "4g", 0.1747, 0.6747, 0], ["Sc", "2a", 0, 0, 0], ["Rh", "2c", 0, 0.5, 0.5], ["Rh", "8j", 0.0695, 0.2181, 0.5], ["Si", "4g", 0.377, 0.877, 0]], "relaxed_in": "r²SCAN", "before_relaxation": {"source": "a calculated one from the Alexandria database", "space_group": "P4/mbm", "cell": {"a": 9.886, "c": 3.482}, "sites": [["Y", "4g", 0.1742, 0.6742, 0], ["Sc", "2a", 0, 0, 0], ["Rh", "2c", 0, 0.5, 0.5], ["Rh", "8j", 0.069, 0.2166, 0.5], ["Si", "4g", 0.376, 0.876, 0]]}}, "notes_on_the_results": {"notes": ["No lower state came from starting with parallel spins.", "Its electrons could fill whole bands, but these overlap the next by at least 1.96 eV."]}, "run_times": {"relaxation_and_ground_state": ["The learned potential PET-MAD, first guess at the structure, which DFT may not use (20 atoms): 16 s on 4 vCPUs (AMD EPYC).", "r²SCAN single point, 4 runs (20 atoms): from 12 s (90 k-points, light settings) to 49 s (90 k-points, spin-polarised, light settings) on 4 vCPUs (Intel Xeon), summing to 1.9 min.", "r²SCAN single point (20 atoms, 252 k-points): 25 s on 16 vCPUs (Intel Xeon).", "r²SCAN relaxation (20 atoms, 108 k-points, 5 steps): 11 s on 16 vCPUs (Intel Xeon).", "r²SCAN single point with band energies (20 atoms, 126 k-points, bands at 96 k-points): 17 s on 16 vCPUs (AMD EPYC).", "Together these used 23 vCPU-minutes."]}}